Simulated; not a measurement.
{"formula": "MnAlSi", "space_group": "I4mm", "property": "point defect", "of": {"defect": "Sb on Si's site"}, "method": {"name": "DD-RSH-CAM supercell at one k-point, with the atoms held where r²SCAN left them after a search in PBEsol, and corrected for its size", "program": "VASP 6.6.1, with our DFT code for the band gap and the permittivities, and pydefect 0.10.1 for the correction", "known_error": "Seventeen donors' levels were 0.19 eV from measured ones on average, but the six deeper than 0.1 eV were 0.4 off and the worst 1.7."}, "notes": ["Charges from +1 to −1 were calculated, in a supercell of 60 atoms whose images lie 9.5 Å apart. There, at one mean-value k-point, away from Γ, VASP relaxed ten defect structures with PBEsol, and then, with r²SCAN, the best at each charge that the defect held. A relaxation stops, often at its first step in the second functional, once it is predicted to gain under 4 meV more in the first or 8 meV in the second, and that gain is counted. One that runs out of steps may have up to 50 meV left. The size correction (after Kumagai and Oba) uses a static permittivity of 37 to 43 by axis.", "The remaining notes are on the crystal's structure and ground state.", "In an intermetallic compound, boride, carbide or silicide of a transition metal, the gap in r²SCAN can be too wide as well as too narrow."], "caution": "Some of these results are doubtful; see the notes after them.", "structure": {"cell": {"a": 2.998, "c": 7.925}, "sites": [["Mn", "2a", 0, 0, 0], ["Al", "2a", 0, 0, 0.3272], ["Si", "2a", 0, 0, 0.6419]], "relaxed_in": "r²SCAN", "starting_structure": "a calculated one from the Alexandria database"}, "values": {"host_band_gap_eV": 2.4, "stable_charges": null, "transition_levels": null}, "ground_state": {"method": "r²SCAN", "program": "our DFT code", "energy_above_hull_meV_per_atom": 30, "magnetic_order": "none"}, "notes_on_the_results": {"notes": ["VASP then ran DD-RSH-CAM on two of the defect's structures and on the perfect cell, with the atoms held. Those are the states that were stable in r²SCAN or might become so, and the hybrid hasn't tested any other charge. The valence-band top is the perfect cell's highest level, moved by r²SCAN's step from its k-point to the true top, and the gap of 2.4 eV is DD-RSH-CAM's by our DFT code. DD-RSH-CAM's share of exact exchange falls from 100% at short range to 5% at long range, which is the inverse of the crystal's electronic permittivity, and is half way between at 0.3 Å. Where a band edge is made of d levels whose shell isn't full, DD-RSH-CAM's gap can be far too wide: by 1 to 3 eV in the monoxides from MnO to NiO (Liu et al., 2020, J. Phys.: Condens. Matter 32, 015502). In our tests it is 0.7 eV too wide in TiO₂, whose shell is empty, and in LiCoO₂, whose cobalt has no moment, it is 6.5 eV where HSE06 gives 4.2.", "The defect seems to be neutral at every Fermi level, with no level found in the gap. No positive state was found to be stable in the gap. No negative state was found to be stable in the gap.", "Counting from the valence-band top, the study from r²SCAN's energies, in HSE06's gap of 2.0 eV, has (+1/0) at 1.48 eV. That puts (+1/0) 0.56 eV below HSE06's conduction-band bottom.", "At a charge of 0, with one unpaired electron, it has 5 Mn at 2.51 to 2.72 Å, 5 Al at 2.63 to 2.68 Å and 4 Si at 2.98 to 3.06 Å, where Si had 5 Mn at 2.40 to 2.84 Å, 5 Al at 2.49 to 2.58 Å and 4 Si at 3.00 Å.", "At a charge of 0, DD-RSH-CAM leaves a force of 2.3 eV/Å, net of any in the perfect cell, on an atom, so that state might gain up to some tenths of an eV by relaxing.", "At a charge of 0 the host's own atoms have taken moments in the hybrid, which the runs without spin lack. That can make it far too stable, so these levels and energies can't be trusted. At a charge of −1 the extra electrons spread widely from each of the search's usual starting structures that settled in PBEsol, whose conduction band lies too low. So four distorted starting structures were relaxed again at a k-point where that band lies 0.06 eV higher. None gave a settled structure with those electrons localised in the gap. A DX centre isn't ruled out.", "In our runs such a defect very seldom keeps an odd electron at every Fermi level, so another stable charge and its level may well have been missed. Only the nearest neighbours are listed, so longer bonds may be left out.", "The remaining notes are on the crystal's structure and ground state.", "The crystal lies 30 meV per atom above another structure of this formula, one from our own calculations in space group P4/nmm."]}, "run_times": {"this_property": ["Our DFT code, r²SCAN DFPT permittivity and Born charges with their ground state (3 atoms, 800 k-points, further k-points of its own for the field's response): 9 s on 4 vCPUs (AMD EPYC).", "Our DFT code, RPA@r²SCAN dielectric matrix at one q-point with its ground state (3 atoms, 16 k-points, 320 empty bands, 150 eV screening cutoff): 3 s on 4 vCPUs (AMD EPYC).", "Our DFT code, DD-RSH-CAM single point (3 atoms, 512 k-points): 9.9 min on 16 vCPUs (AMD EPYC).", "Our DFT code, DD-RSH-CAM's screened stand-in single point with band energies (3 atoms, 512 k-points, bands at 5 k-points): 9.6 min on 16 vCPUs (AMD EPYC).", "Our DFT code, r²SCAN single point (3 atoms, 243 k-points): 5 s on 4 vCPUs (AMD EPYC).", "Our DFT code, HSE06 single point with band energies (3 atoms, 512 k-points, bands at 5 k-points): 7.5 min on 16 vCPUs (AMD EPYC).", "Our DFT code, r²SCAN single point with band energies (3 atoms, 512 k-points, bands at 4 k-points): 5 s on 4 vCPUs (AMD EPYC).", "Our DFT code, r²SCAN DFPT Γ-point phonons, permittivity and Born charges with their ground state (3 atoms, 800 k-points, further k-points of its own for the field's response): 6 s on 16 vCPUs (AMD EPYC).", "pydefect, finite-size charge corrections, 11 runs: 2 to 4 s each on 4 vCPUs (AMD EPYC), summing to 24 s.", "Its runs, timed or not, include those on the perfect crystal, and the semilocal search for the defect's structures."]}}